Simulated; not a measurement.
{"formula": "LaCuGa", "space_group": "Pnma", "property": "electric field gradients and quadrupole couplings", "method": {"name": "r²SCAN", "program": "dft", "known_error": "In our tests on 74 crystals, 83 quadrupole couplings of various elements lay typically 10% from the measured ones, and within 25% four times in five, though small ones can be far off."}, "notes": ["The gradients are for atoms at rest. Vzz is the tensor's principal value of largest size. A coupling is the size of eQVzz/h, for the isotope's tabulated quadrupole moment Q (Stone, IAEA, INDC(NDS)-0833, 2021)."], "caution": "Some of these results are doubtful; see the notes after them.", "values": {"sites": {"La": {"Vzz_1e21_V_per_m2": 10.1, "asymmetry": 0.53, "isotope": "139La", "quadrupole_coupling_size_MHz": 50.4, "highest_NQR_line_MHz": 10.5}, "Cu": {"Vzz_1e21_V_per_m2": 1.85, "asymmetry": 0.22, "Vzz_axis": "at 65° to its shortest bond (to Ga)", "isotope": "63Cu", "quadrupole_coupling_size_MHz": 9.82, "highest_NQR_line_MHz": 4.95}, "Ga": {"Vzz_1e21_V_per_m2": 0.96, "asymmetry": 0.98, "isotope": "69Ga", "quadrupole_coupling_size_MHz": 3.96, "highest_NQR_line_MHz": 2.28}}}, "structure": {"cell": {"a": 7.638, "b": 4.62, "c": 7.093}, "sites": [["La", "4c", 0.0239, 0.25, 0.1928], ["Cu", "4c", 0.3288, 0.25, 0.9198], ["Ga", "4c", 0.1826, 0.25, 0.5989]], "relaxed_in": "r²SCAN", "starting_structure": "a calculated one from the Alexandria database"}, "ground_state": {"method": "r²SCAN", "program": "dft", "energy_above_hull_meV_per_atom": 9, "magnetic_order": "none"}, "notes_on_the_results": {"notes": ["By Löwdin's projections, Cu's d orbitals hold 9.66 electrons, and dxy + dx²−y² − (dxz + dyz)/2 − dz² is +0.01, with z along the axis of Vzz. These counts move charge from anions to cations, so they compare only between sites with like neighbours, and to about 0.03 electron. A positive imbalance makes Vzz more positive, but uneven p orbitals, which aren't counted, often outweigh it.", "At La and Ga, a coarser mesh of k-points may change the gradient by up to a quarter, or by 0.04 × 10²¹ V/m² where it is small.", "Where the asymmetry is near 1, Vzz's sign and axis say little."]}, "run_times": {"this_property": ["r²SCAN single point with electric field gradients, 2 runs (12 atoms): 15 s (400 k-points) and 21 s (720 k-points) on 16 vCPUs (AMD EPYC).", "r²SCAN single point (12 atoms, 400 k-points): 20 s on 16 vCPUs (AMD EPYC).", "Together these used 15 vCPU-minutes."]}}